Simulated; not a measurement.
{"title": "SiI₂ leaving (*Si)₂(*SiI)SiI, with its neighbour's I, on bare Si(100), with buckled dimers (p(2×2)) (after 1 I₂)", "sort": "elimination of a divalent product", "process": "chemical etching, by neutral molecules or atoms in a vacuum, with no ions, light or solvent", "equation": "(*Si)₂(*SiI)SiI → the surface without it + SiI₂(g)", "notation": "A star marks an atom that is bound to the rest of the solid, a dot a dangling bond, and (g) one molecule or atom in the gas.", "surface": "bare Si(100), with buckled dimers (p(2×2)). The surface had already been through *Si + *Si + I₂(g) → *Si–I + *Si–I. Each earlier step gave the lowest such product that a search found, whatever its barrier.", "series": [{"series": "A surface atom takes its neighbour's end group and leaves with two (the earlier steps: 1 × I₂; the group that moves: I)", "what_changes": "the surface and its site", "here": "bare Si(100), with buckled dimers (p(2×2)); Si"}, {"series": "A surface atom takes its neighbour's end group and leaves with two (the surface: bare Si(100), with buckled dimers (p(2×2)); the earlier steps: 1 × X₂; the group that moves: X; the atom: Si)", "what_changes": "the halogen X", "here": "I"}], "method": {"slab": "The slab was cut from the bulk crystal, with 7 atomic layers and an H-capped back. The lowest 2 layers and their H are held. For this record DFT relaxed all but the 32 held atoms of the slab's 74 (Si₅₆H₁₆I₂), in a periodic cell of 10.87 by 10.87 Å at 90° (1.18 nm²) that is 25 Å high.", "dft": "Plane-wave PAW DFT, with a cutoff of 510 eV (around which the plane waves fade out), a 2×2 mesh of k-points shifted from Γ by 0.5 and 0.5 of a step, Gaussian smearing of 0.01 eV and a dipole correction. Each gas is one molecule in a box, at the same cutoff. Structures were converged on r²SCAN+rVV10's own forces, to 0.03 eV/Å unless a doubt says otherwise, by our optimiser, in which a learned potential only chooses the next point. Each energy is then a single point with a search for lower electronic states, magnetic ones included. The values in HSE06-D3(BJ), rev-vdW-DF2 and RPBE are such single points on r²SCAN+rVV10's structures, and not those methods' own minima or saddles. RPBE has no dispersion term, so can put a state that dispersion binds, as it does a large adsorbed molecule, far too high. The values on a finer k-mesh are single points on the same structures.", "search": "Paths were searched with the potential PET-MAD (PET-MAD-S 1.6, learned from r²SCAN without spin), with D3(BJ) added. From 3 choices of reacting atoms it relaxed 100 poses with the bonds half made, tried to climb from 6 of them to saddles, and drove the bonds from 26 other starts, and found 3 paths, repeats included. The choices were of these sorts: directly; with the two other neighbours drawn together; with the giver drawn towards the vacancy. One of the lowest paths was then tried in DFT. Each saddle has a negative curvature in DFT, and was followed down on both sides. A lower path, or another reaction altogether, may exist. Beside those counts, a second search from 25 new starts, with another learned potential, offered DFT no further path. The lowest product was also sought by a second search, from new starts.", "zero_point_terms": "They are harmonic, from the vibrations of 17 atoms at and around the reacting bonds, with all the others held.", "warnings": "The optimiser's points go through the program's interface for dynamics, which can warn of a trajectory's energy whenever the search jumps to an unrelated structure. A real change of electronic state at a given structure shows against its single point, and is then listed as a doubt."}, "known_errors": ["Against seven measured activation energies of eliminations from silanes, halodisilanes and germanes in the gas, r²SCAN+rVV10 with zero-point terms was off by 0.18 eV on average (8%), and missed our mark on the changes between like reactions (0.28 eV off, or about 100% of their mean size). On those molecules ωB97M-V (7%) and CCSD(T) (5%) met our marks. Taking SiF₂, SiCl₂, GeCl₂ or GeBr₂ out of a whole dimer on a perfect (100) terrace needed about twice the energy that their measured desorption temperatures imply (2.1 eV or 93% more, for an assumed prefactor of 10¹⁴ per second), which missed our mark, so a real face probably loses them by another route.", "In a random 44 steps with a whole barrier, a harder search from another seed moved that by a mean 0.04 eV (3%), and lowered no highest saddle by over 0.05 eV, but in two it found only a barrier 0.3 or 0.5 eV (5 or 48%) higher. Of eight with a partial or stray path, it lowered one by 1.05 eV (75% of those barriers' mean). Of 11 with no barrier, it gave a saddle in one. ", "Energies are electronic ones, extrapolated to no smearing, with no zero-point, thermal or entropy terms and no spin–orbit coupling. They hold for this slab and coverage, and the slab's size wasn't varied for this case.", "A surface that earlier steps prepared may not be in its lowest form. "], "doubts": ["This takes an atom from a perfect terrace, and leaves its neighbour stranded beside the vacancy. On a real face that neighbour can move away, and atoms at steps and defects can leave first, which weren't calculated.", "The p(2×2) buckling stands in for the real face's closely related c(4×2)."], "reacting_bonds": {"mechanism_searched": "The reacting Si atom takes I from a neighbour to which it's bonded, and parts from all three of its neighbours. It may rest on others before it desorbs.", "site_and_mechanism": "with the two other neighbours drawn together", "bonds_to_form": ["Si50–I74"], "bonds_to_break": ["Si53–I74", "Si50–Si41", "Si50–Si42", "Si50–Si53"], "pairs_that_the_search_drew_together": ["Si41–Si42"]}, "outcome": "Three saddles were found on the path. The step's largest rise is from the surface before the step to the products apart. The group first moves to another site (Si50–Si54 and Si50–Si55 formed), so the saddles are those of that move, and not of its leaving.", "values": [{"quantity": "barrier, for a move to another site", "definition": "The energy of saddle 3 less that of the surface before the step. It's the path's largest rise from a minimum to a later saddle.", "eV": {"r²SCAN+rVV10": 3.08, "HSE06-D3(BJ)": 3.49, "rev-vdW-DF2": 2.72, "RPBE": 2.64, "r²SCAN+rVV10 on a finer k-mesh": 3.09}, "agreement": "The slab's 3 methods with dispersion span 0.77 eV, or 25% of r²SCAN+rVV10's value.", "zero_point_term_to_add_eV": {"r²SCAN+rVV10": -0.07}}, {"quantity": "reverse barrier, for a move to another site", "definition": "The energy of saddle 2 less that of intermediate 2. It's the largest such rise on the way back from the path's end. Each method takes its own largest such value, among the sound states that it calculated, so in rev-vdW-DF2 it's from intermediate 2 to saddle 1.", "eV": {"r²SCAN+rVV10": 0.54, "HSE06-D3(BJ)": 0.64, "rev-vdW-DF2": 0.56, "RPBE": 0.39, "r²SCAN+rVV10 on a finer k-mesh": 0.55}, "agreement": "The slab's 3 methods with dispersion span 0.10 eV, or 19% of r²SCAN+rVV10's value.", "zero_point_term_to_add_eV": {"r²SCAN+rVV10": 0.0}}, {"quantity": "largest rise", "definition": "Each method's own largest rise from one state to a later one, between the reactants and the products, among the states that it calculated. In r²SCAN+rVV10 it's from the surface before the step to the products apart.", "eV": {"r²SCAN+rVV10": 5.69, "HSE06-D3(BJ)": 6.25, "rev-vdW-DF2": 5.03, "RPBE": 4.31, "r²SCAN+rVV10 on a finer k-mesh": 5.72}, "agreement": "The slab's 3 methods with dispersion span 1.22 eV, or 21% of r²SCAN+rVV10's value.", "zero_point_term_to_add_eV": {"r²SCAN+rVV10": -0.12}}, {"quantity": "reaction energy", "definition": "The energy of the products apart less that of the surface before the step. It's negative where the step releases energy. The surface after is the lowest of 4 relaxed forms.", "eV": {"r²SCAN+rVV10": 5.69, "HSE06-D3(BJ)": 6.25, "rev-vdW-DF2": 5.03, "RPBE": 4.31, "r²SCAN+rVV10 on a finer k-mesh": 5.72}, "agreement": "The slab's 3 methods with dispersion agree on the sign, and span 1.22 eV, or 21% of r²SCAN+rVV10's value. RPBE, without dispersion, has the same sign as r²SCAN+rVV10.", "zero_point_term_to_add_eV": {"r²SCAN+rVV10": -0.12}}, {"quantity": "reaction energy before anything leaves, for a move to another site", "definition": "The energy of the path's end less that of the surface before the step.", "eV": {"r²SCAN+rVV10": 2.78, "HSE06-D3(BJ)": 3.15, "rev-vdW-DF2": 2.53, "RPBE": 2.37, "r²SCAN+rVV10 on a finer k-mesh": 2.8}, "agreement": "The slab's 3 methods with dispersion agree on the sign, and span 0.62 eV, or 22% of r²SCAN+rVV10's value. RPBE, without dispersion, has the same sign as r²SCAN+rVV10.", "zero_point_term_to_add_eV": {"r²SCAN+rVV10": -0.06}}, {"quantity": "desorption energy of what leaves", "definition": "The energy of the products apart less that of the path's end. It includes the surface's relaxation afterwards, and no barrier to it was searched for.", "eV": {"r²SCAN+rVV10": 2.92, "HSE06-D3(BJ)": 3.11, "rev-vdW-DF2": 2.5, "RPBE": 1.94, "r²SCAN+rVV10 on a finer k-mesh": 2.92}, "agreement": "The slab's 3 methods with dispersion agree on the sign, and span 0.61 eV, or 21% of r²SCAN+rVV10's value. RPBE, without dispersion, has the same sign as r²SCAN+rVV10.", "zero_point_term_to_add_eV": {"r²SCAN+rVV10": -0.06}}], "notes": ["A separate search over sites and conformers found no product of this equation alone that lies more than 0.05 eV below this path's.", "HSE06-D3(BJ)'s values are less sure, since the program warned of the surface before the step, saddle 1, saddle 2, intermediate 2, saddle 3, the path's end and the surface after the step (dispersion reference change)."], "states": {"about": "All of these are r²SCAN+rVV10's, unless a key names another method. An atom's number is its place in the cell, and a bonded neighbour is any atom within about 1.3 times the sum of the covalent radii, which at a saddle can be a mere contact. Energies count from the surface before the step, with any arriving gas far away. An imaginary wavenumber is from DFT's curvature along a direction that the optimiser's model gave, so its size is a lower limit. Bader's charges are left out where their basins were doubtful, and on a slab with covalent bonds between like atoms, where their signs can mislead. Löwdin's are on another scale, and are too positive by the electrons that their orbitals miss, as their mean shows. A slab's gap and edges are those of the whole thin slab at its k-points, surface states and underside included, so they aren't the material's own. Those points omit Γ, so they can overstate even the slab's gap, and serve only to compare states. Where a molecule has no bound empty level, its LUMO is a state of its box. The dipole is the whole cell's, and is positive where its positive end is on top.", "in_order": [{"state": "the surface before the step", "is": "a minimum", "energy_eV": 0.0, "lengths_Å": {"Si50–I74": 4.03, "Si53–I74": 2.46, "Si50–Si41": 2.35, "Si50–Si42": 2.35, "Si50–Si53": 2.42, "Si41–Si42": 3.79}, "bonded_neighbours_Å": {"Si41": "Si49 2.33, Si50 2.35, Si37 2.37, Si34 2.38", "Si42": "Si55 2.33, Si50 2.35, Si38 2.38, Si39 2.38", "Si50": "Si41 2.35, Si42 2.35, Si53 2.42, I73 2.47", "Si53": "Si45 2.36, Si44 2.36, Si50 2.42, I74 2.46", "I74": "Si53 2.46"}, "loewdin_charges_e": {"Si41": 0.01, "Si42": 0.01, "Si50": 0.19, "Si53": 0.17, "I74": -0.07, "mean of all atoms": 0.04}, "gap_eV": {"r²SCAN+rVV10": 0.61, "HSE06-D3(BJ)": 0.97}, "band_edges_from_the_vacuum_eV": {"r²SCAN+rVV10": {"highest_filled": -5.47, "lowest_empty": -4.86}, "HSE06-D3(BJ)": {"highest_filled": -5.67, "lowest_empty": -4.7}}, "dipole_e_Å": -0.3}, {"state": "the path's start", "is": "a minimum", "energy_eV": 0.0, "lengths_Å": {"Si50–I74": 4.03, "Si53–I74": 2.46, "Si50–Si41": 2.35, "Si50–Si42": 2.35, "Si50–Si53": 2.42, "Si41–Si42": 3.79}}, {"state": "saddle 1", "is": "a saddle", "energy_eV": 2.68, "lengths_Å": {"Si50–I74": 3.75, "Si53–I74": 2.49, "Si50–Si41": 4.51, "Si50–Si42": 3.11, "Si50–Si53": 2.46, "Si41–Si42": 3.14}, "angles_deg": {"Si53–I74–Si50": 41, "Si41–Si50–I74": 97, "Si42–Si50–I74": 130, "Si53–Si50–I74": 41}, "imaginary_wavenumber_per_cm": 122, "bonded_neighbours_Å": {"Si41": "Si49 2.36, Si34 2.39, Si37 2.40", "Si42": "Si55 2.29, Si38 2.34, Si39 2.37", "Si50": "Si54 2.37, Si53 2.46, Si55 2.59, I73 2.45", "Si53": "Si45 2.32, Si44 2.42, Si50 2.46, I74 2.49", "I74": "Si53 2.49"}, "loewdin_charges_e": {"Si41": -0.09, "Si42": 0.07, "Si50": 0.23, "Si53": 0.17, "I74": -0.04, "mean of all atoms": 0.04}, "gap_eV": {"r²SCAN+rVV10": 0.6, "HSE06-D3(BJ)": 0.87}, "dipole_e_Å": -0.18, "other_bonds_since_the_reactants": "Si50–Si54 and Si50–Si55 formed"}, {"state": "intermediate 1", "is": "a minimum", "energy_eV": 2.29, "lengths_Å": {"Si50–I74": 3.78, "Si53–I74": 2.51, "Si50–Si41": 5.04, "Si50–Si42": 3.71, "Si50–Si53": 2.55, "Si41–Si42": 2.76}, "other_bonds_since_the_reactants": "Si50–Si54 and Si50–Si55 formed"}, {"state": "saddle 2", "is": "a saddle", "energy_eV": 2.73, "lengths_Å": {"Si50–I74": 4.51, "Si53–I74": 2.54, "Si50–Si41": 5.67, "Si50–Si42": 3.97, "Si50–Si53": 3.4, "Si41–Si42": 2.86}, "angles_deg": {"Si53–I74–Si50": 48, "Si41–Si50–I74": 78, "Si42–Si50–I74": 99, "Si53–Si50–I74": 34}, "imaginary_wavenumber_per_cm": 22, "bonded_neighbours_Å": {"Si41": "Si37 2.38, Si34 2.40, Si49 2.41, Si42 2.86", "Si42": "Si38 2.35, Si39 2.37, Si55 2.40, Si41 2.86", "Si50": "Si54 2.30, Si55 2.33, I73 2.49", "Si53": "Si45 2.35, Si44 2.42, I74 2.54", "I74": "Si53 2.54"}, "loewdin_charges_e": {"Si41": 0.02, "Si42": 0.03, "Si50": 0.18, "Si53": 0.07, "I74": -0.07, "mean of all atoms": 0.04}, "gap_eV": {"r²SCAN+rVV10": 0.44, "HSE06-D3(BJ)": 0.66}, "dipole_e_Å": -0.28, "other_bonds_since_the_reactants": "Si50–Si54 and Si50–Si55 formed"}, {"state": "intermediate 2", "is": "a minimum", "energy_eV": 2.19, "lengths_Å": {"Si50–I74": 5.26, "Si53–I74": 2.77, "Si50–Si41": 6.5, "Si50–Si42": 4.37, "Si50–Si53": 4.47, "Si41–Si42": 3.1}, "bonded_neighbours_Å": {"Si41": "Si49 2.39, Si34 2.40, Si37 2.41", "Si42": "Si38 2.34, Si39 2.39, Si55 2.46", "Si50": "Si54 2.37, Si55 2.44, I73 2.73", "Si53": "Si45 2.38, Si44 2.38, I74 2.77", "I74": "Si56 2.65, Si53 2.77"}, "loewdin_charges_e": {"Si41": -0.03, "Si42": 0.07, "Si50": 0.02, "Si53": -0.05, "I74": 0.12, "mean of all atoms": 0.04}, "gap_eV": {"r²SCAN+rVV10": 0.4, "HSE06-D3(BJ)": 0.65}, "dipole_e_Å": -0.08, "other_bonds_since_the_reactants": "Si50–Si54, Si50–Si55, Si51–I73 and Si56–I74 formed"}, {"state": "saddle 3", "is": "a saddle", "energy_eV": 3.08, "lengths_Å": {"Si50–I74": 3.08, "Si53–I74": 2.62, "Si50–Si41": 5.96, "Si50–Si42": 4.2, "Si50–Si53": 3.76, "Si41–Si42": 2.63}, "angles_deg": {"Si53–I74–Si50": 82, "Si41–Si50–I74": 66, "Si42–Si50–I74": 87, "Si53–Si50–I74": 44}, "imaginary_wavenumber_per_cm": 37, "bonded_neighbours_Å": {"Si41": "Si34 2.39, Si37 2.42, Si49 2.42, Si42 2.63", "Si42": "Si38 2.37, Si39 2.43, Si55 2.45, Si41 2.63", "Si50": "Si54 2.28, Si55 2.36, I73 2.47, I74 3.08", "Si53": "Si45 2.32, Si44 2.37, I74 2.62", "I74": "Si53 2.62, Si50 3.08"}, "loewdin_charges_e": {"Si41": 0.05, "Si42": 0.07, "Si50": 0.22, "Si53": -0.04, "I74": 0.0, "mean of all atoms": 0.04}, "gap_eV": {"r²SCAN+rVV10": 0.45, "HSE06-D3(BJ)": 0.71}, "dipole_e_Å": -0.08, "other_bonds_since_the_reactants": "Si50–Si54 and Si50–Si55 formed"}, {"state": "the path's end", "is": "a minimum", "energy_eV": 2.78, "lengths_Å": {"Si50–I74": 2.47, "Si53–I74": 3.74, "Si50–Si41": 5.97, "Si50–Si42": 4.25, "Si50–Si53": 4.3, "Si41–Si42": 2.68}, "bonded_neighbours_Å": {"Si41": "Si49 2.42, Si37 2.42, Si34 2.45, Si42 2.68", "Si42": "Si38 2.37, Si39 2.37, Si55 2.44, Si41 2.68", "Si50": "Si54 2.32, Si55 2.33, I73 2.45, I74 2.47", "Si53": "Si44 2.30, Si45 2.34", "I74": "Si50 2.47"}, "loewdin_charges_e": {"Si41": 0.06, "Si42": 0.04, "Si50": 0.31, "Si53": 0.05, "I74": -0.04, "mean of all atoms": 0.04}, "gap_eV": {"r²SCAN+rVV10": 0.68, "HSE06-D3(BJ)": 0.89}, "dipole_e_Å": -0.12, "other_bonds_since_the_reactants": "Si50–Si54 and Si50–Si55 formed"}, {"state": "the surface after the step", "is": "a minimum", "lengths_Å": {"Si41–Si42": 2.71}, "bonded_neighbours_Å": {"Si41": "Si49 2.39, Si34 2.41, Si37 2.41, Si42 2.71", "Si42": "Si55 2.40, Si39 2.40, Si38 2.41, Si41 2.71", "Si53": "Si44 2.31, Si45 2.31"}, "loewdin_charges_e": {"Si41": 0.03, "Si42": 0.03, "Si53": 0.05, "mean of all atoms": 0.04}, "gap_eV": {"r²SCAN+rVV10": 0.57, "HSE06-D3(BJ)": 0.79}, "band_edges_from_the_vacuum_eV": {"r²SCAN+rVV10": {"highest_filled": -4.99, "lowest_empty": -4.42}, "HSE06-D3(BJ)": {"highest_filled": -5.1, "lowest_empty": -4.31}}, "dipole_e_Å": -0.09}, {"state": "the leaving gas", "is": "a molecule of SiI₂", "lengths_Å": {"Si50–I74": 2.48}, "bonded_neighbours_Å": {"Si50": "I74 2.48, I73 2.48", "I74": "Si50 2.48"}, "loewdin_charges_e": {"Si50": 0.26, "I74": -0.05, "mean of all atoms": 0.05}, "homo_lumo_gap_eV": {"r²SCAN+rVV10": 2.46, "HSE06-D3(BJ)": 3.12}}]}, "structures": {"about": "Positions in Å of the reacting groups and the atoms that hold them, with the vacuum along +z. The minima and saddles are r²SCAN+rVV10's. The slab is periodic in its plane, so two bonded atoms may be printed a cell apart.", "the path's start": "Si34 2.70 8.16 12.49; Si37 5.47 5.42 12.21; Si38 8.17 8.12 12.21; Si39 5.43 10.89 12.49; Si41 4.17 6.74 13.70; Si42 6.85 9.42 13.70; Si44 6.67 4.11 13.75; Si45 9.48 6.92 13.75; Si49 3.43 4.68 14.50; Si50 5.98 7.61 14.92; Si53 7.70 5.89 14.90; Si54 10.44 8.55 15.20; Si55 8.92 10.16 14.50; I73 5.26 8.33 17.17; I74 8.34 5.25 17.19", "saddle 1": "Si34 2.76 8.15 12.50; Si37 5.45 5.50 12.30; Si38 8.10 8.03 12.12; Si39 5.39 10.89 12.46; Si41 4.46 7.09 13.80; Si42 6.72 9.25 13.55; Si44 6.71 4.26 13.84; Si45 9.55 6.80 13.48; Si49 3.59 4.98 14.42; Si50 8.26 8.12 15.99; Si53 8.08 5.87 15.01; Si54 10.30 8.53 14.86; Si55 8.61 10.17 14.45; I73 7.54 8.51 18.30; I74 9.26 4.60 16.80", "saddle 2": "Si34 2.77 8.20 12.49; Si37 5.53 5.49 12.29; Si38 8.07 8.08 12.19; Si39 5.39 10.87 12.48; Si41 4.52 7.11 13.71; Si42 6.53 9.13 13.62; Si44 6.83 4.25 13.84; Si45 9.47 6.79 13.58; Si49 3.59 5.00 14.43; Si50 9.10 8.73 16.62; Si53 8.07 5.82 15.20; Si54 10.43 8.51 14.75; Si55 8.36 10.07 14.86; I73 10.28 10.08 18.35; I74 9.55 4.25 16.53", "saddle 3": "Si34 2.78 8.17 12.44; Si37 5.53 5.47 12.29; Si38 8.10 8.08 12.19; Si39 5.43 10.83 12.52; Si41 4.57 7.19 13.70; Si42 6.49 8.98 13.68; Si44 6.84 4.21 13.84; Si45 9.43 6.72 13.58; Si49 3.72 5.04 14.43; Si50 9.42 8.93 16.69; Si53 7.58 6.20 14.88; Si54 10.40 8.50 14.68; Si55 8.38 9.99 14.86; I73 10.83 10.38 18.11; I74 8.49 6.06 17.33", "the path's end": "Si34 2.80 8.17 12.50; Si37 5.54 5.48 12.33; Si38 8.06 8.10 12.23; Si39 5.39 10.88 12.45; Si41 4.64 7.20 13.78; Si42 6.48 9.14 13.65; Si44 6.86 4.04 13.78; Si45 9.36 6.72 13.68; Si49 3.71 5.06 14.41; Si50 9.37 9.29 16.77; Si53 7.37 6.06 14.74; Si54 10.29 8.57 14.77; Si55 8.39 10.13 14.82; I73 10.64 10.79 18.23; I74 8.08 7.64 18.06"}, "run_times": ["search for the lowest product with the learned potential PET-MAD and D3(BJ), 2 runs (74 atoms): 205 to 286 s each on 16 vCPUs (AMD EPYC).", "r²SCAN+rVV10 relaxation, with the learned potential PET-MAD choosing the steps, 13 runs (71 to 74 atoms): 41 to 269 s each on 16 vCPUs (AMD EPYC, Intel Xeon).", "r²SCAN+rVV10 single point, with a search for lower electronic states, 22 runs (71 to 74 atoms): 57 to 489 s each on 16 vCPUs (AMD EPYC, Intel Xeon).", "r²SCAN+rVV10 relaxation of a molecule in the DFT code, with the learned potential PET-MAD choosing the steps, 2 runs (2 to 3 atoms): 13 to 38 s each on 8 vCPUs (AMD EPYC, Intel Xeon).", "r²SCAN+rVV10 single point of a molecule in the DFT code, with a search for lower electronic states, 3 runs (2 to 3 atoms): 11 to 121 s each on 8 vCPUs (AMD EPYC, Intel Xeon).", "relaxations with the learned potential PET-MAD and D3(BJ) (74 atoms): 177 s on 8 vCPUs (AMD EPYC).", "search for the step's paths with the learned potential PET-MAD and D3(BJ) (74 atoms): 4,089 s on 16 vCPUs (AMD EPYC).", "starts for a second search with the learned potential PET-MAD and D3(BJ) (74 atoms): 239 s on 8 vCPUs (AMD EPYC).", "searches for saddles and their ends with a learned potential, and not DFT (74 atoms): 34 s on one shared H100.", "r²SCAN+rVV10 search for saddles and their ends in the DFT code, with the learned potential PET-MAD choosing the steps (74 atoms): 1,877 s on 16 vCPUs (Intel Xeon).", "first guesses at the step's saddles with the learned potential PET-MAD and D3(BJ) (74 atoms): 201 s on 16 vCPUs (AMD EPYC).", "relaxations with a learned potential, and not DFT (71 atoms): 3 s on one shared H100.", "checks of the proposed structures with the learned potential PET-MAD and D3(BJ) (74 atoms): 28 s on 8 vCPUs (AMD EPYC).", "rev-vdW-DF2 single point of a molecule in the DFT code, with a search for lower electronic states (3 atoms): 24 s on 8 vCPUs (AMD EPYC).", "RPBE single point of a molecule in the DFT code, with a search for lower electronic states (3 atoms): 29 s on 8 vCPUs (Intel Xeon).", "HSE06-D3(BJ) single point of a molecule in the DFT code, with a search for lower electronic states (3 atoms): 72 s on 8 vCPUs (Intel Xeon).", "rev-vdW-DF2 single point, with a search for lower electronic states, 2 runs (74 atoms): 82 to 193 s each on 16 vCPUs (AMD EPYC, Intel Xeon).", "RPBE single point, with a search for lower electronic states, 2 runs (74 atoms): 53 s each on 16 vCPUs (AMD EPYC).", "HSE06-D3(BJ) single point, with a search for lower electronic states, 2 runs (74 atoms): 18 to 20 s each on one H200.", "rev-vdW-DF2 single points on 5 structures in the DFT code, with a search for lower electronic states (74 atoms): 370 s on 16 vCPUs (AMD EPYC).", "RPBE single points on 5 structures in the DFT code, with a search for lower electronic states (74 atoms): 277 s on 16 vCPUs (AMD EPYC).", "HSE06-D3(BJ) single points on 5 structures in the DFT code, with a search for lower electronic states (74 atoms): 84 s on one H200.", "r²SCAN+rVV10 single points on 5 structures in the DFT code, with a search for lower electronic states (74 atoms): 1,619 s on 16 vCPUs (Intel Xeon).", "r²SCAN+rVV10 force constants by finite differences in the DFT code, 7 runs (71 to 74 atoms): 591 to 1,305 s each on 16 vCPUs (AMD EPYC 9755, Intel Xeon 6975P-C, Intel Xeon Platinum 8488C).", "r²SCAN+rVV10 force constants by finite differences in the DFT code (3 atoms): 63 s on 8 vCPUs (AMD EPYC)."]}